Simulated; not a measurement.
{"formula": "Na3AlF6", "space_group": "P2_1/c", "property": "relaxed structure and ground state", "method": {"name": "r²SCAN+D4", "program": "dft", "in_general": "The crystal is relaxed with density functional theory in a plane-wave PAW code, using r²SCAN+D4, with spin. That is r²SCAN, a meta-GGA functional, with the D4 correction for dispersion forces. DFT starts from a learned potential's guess (PET-MAD or PET-OMat) where that lies near the starting structure, and from the starting structure too where the guess goes far. A few collinear magnetic orders are tried wherever a moment survives, and the relaxation keeps the starting symmetry unless such an order lowers it. All this is at 0 K, for perfectly ordered crystals, without zero-point energy, spin–orbit coupling or a Hubbard U. D4 adds an attraction between pairs of atoms, whose strength goes by their elements, their numbers of neighbours and their estimated charges, and a term for triples. For many elements the pairs' strength can change abruptly with the number of neighbours, which put steps of up to 40 meV per atom in the energies of their measured crystals as we scaled the cells. Such steps turned up with Be, Na, Mg, K, Ca, Cr, Mn, Fe, Co, Ni, Rb, Sr, Tc, Ru, Pd, In, Sn, Cs, Ba, Eu, Re, Os, Tl and Pb, though seldom with some of them. Smaller ones, of up to about 7 meV per atom, also turned up with some of the other elements, most often Mo and W."}, "notes": ["The dispersion term of r²SCAN+D4 can change abruptly with an atom's number of neighbours. As we scaled measured crystals' cells, this put steps of up to 18 meV per atom in the energies of some with Na. We didn't check this crystal or its elements' references for such a step. One could make its cell and energy wrong."], "structure": {"cell": {"a": 5.339, "b": 5.574, "c": 9.332, "beta": 124.55}, "sites": [["Na", "2a", 0, 0, 0], ["Na", "4e", 0.2287, 0.0588, 0.7467], ["Al", "2d", 0.5, 0, 0.5], ["F", "4e", 0.1757, 0.1748, 0.451], ["F", "4e", 0.2688, 0.7301, 0.4333], ["F", "4e", 0.3896, 0.0476, 0.2794]], "relaxed_in": "r²SCAN+D4", "starting_structure": "a measured one from the Crystallography Open Database", "before_relaxation": {"space_group": "P2_1/c", "cell": {"a": 5.405, "b": 5.593, "c": 9.448, "beta": 124.71}, "sites": [["Na", "2a", 0, 0, 0], ["Na", "4e", 0.2344, 0.052, 0.7482], ["Al", "2d", 0.5, 0, 0.5], ["F", "4e", 0.1785, 0.1765, 0.453], ["F", "4e", 0.2715, 0.7285, 0.4362], ["F", "4e", 0.3848, 0.0436, 0.2818]]}}, "values": {"volume_Å3_per_atom": 11.44, "density_g_per_cm3": 3.05, "formation_energy_eV_per_atom": -3.421, "band_gap_eV": 8.03, "least_direct_gap_eV": 8.1, "magnetic_order": "none"}, "measured": ["Measured at an unlisted temperature: a = 5.405 Å, b = 5.593 Å, c = 9.448 Å and β = 124.71° (Ross et al., Journal of Solid State Chemistry, 2003; COD 9012281). The relaxed volume is 2.6% smaller. In the measured cell, the relaxed fractional coordinates put every atom within 0.05 Å of its measured place."], "notes_on_the_results": {"notes": ["Relaxed Na₃AlF₆: space group P2_1/c, 20 atoms in the primitive cell, 11.44 Å³ per atom, 3.05 g/cm³", "Neighbours: Na1 has 6 F (2 at 2.20, 2 at 2.25 and 2 at 2.26 Å) [NaF₆ octahedron, angles 85 to 95°]. Na2 has 8 F at 2.26 to 2.82 Å [1 more F at 3.22 Å]. Al has 6 F (4 at 1.81 and 2 at 1.82 Å) [AlF₆ octahedron]. F1 has 1 Al at 1.81 Å and 4 Na at 2.20 to 2.69 Å. F2 has 1 Al at 1.82 Å and 4 Na (3 at 2.26 to 2.49 and 1 at 2.82 Å). F3 has 1 Al at 1.81 Å and 3 Na (1 at 2.25, 1 at 2.26 and 1 at 2.31 Å). The shortest Na–Na distance is 3.11 Å and Na–Al 3.14 Å.", "Formation energy: −3.421 eV per atom, from bcc Na (space group Im-3m), fcc Al (space group Fm-3m) and F₂ molecules.", "Magnetism: no moments survive from a start with parallel spins.", "Band gap (r²SCAN+D4): 8.03 eV, indirect, from the zone-boundary point k = (0.5, 0, 0) to Γ. The least direct gap is 8.10 eV, at Γ. Here k is in the reciprocal axes of the conventional cell."]}, "run_times": {"this_calculation": ["r²SCAN+D4 single point (20 atoms, 36 k-points, spin-polarised): 18 s on 4 vCPUs (AMD EPYC).", "r²SCAN+D4 single point (20 atoms, 180 k-points): 4 s on 16 vCPUs (AMD EPYC).", "r²SCAN+D4 relaxation (20 atoms, 36 k-points, 6 steps): 11 s on 16 vCPUs (AMD EPYC).", "r²SCAN+D4 single point with band energies (20 atoms, 36 k-points, bands at 97 k-points): 6 s on 16 vCPUs (AMD EPYC).", "r²SCAN+D4 single point with band energies (20 atoms, 36 k-points, bands at 20 k-points): 8 s on 4 vCPUs (AMD EPYC).", "Together these used 7.3 vCPU-minutes."]}}